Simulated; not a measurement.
{"formula": "(H3O)LiSO4", "space_group": "Pna2_1", "property": "point defect", "of": {"defect": "Cu on Li's site"}, "method": {"name": "r²SCAN supercell at one k-point, searched from several starting structures in PBEsol, corrected for its size, and set against HSE06's band edges", "program": "VASP 6.6.1, with our DFT code for the band edges and the permittivity, and pydefect 0.10.1 for the correction", "known_error": "Twenty-nine levels of Ti to Cu, nearly all in tetrahedral semiconductors, were 0.2 eV from measured ones on average, but both in gaps of over 3.5 eV were 0.8 too high; formation energies were 0.5 eV off for Schottky and Frenkel pairs, nearly all in halides, and a like calculation of neutral oxygen vacancies was 0.8 eV off."}, "notes": ["Charges from +2 to −2 were calculated, in a supercell of 80 atoms whose images lie 10.1 Å apart. There, at one mean-value k-point, away from Γ, VASP relaxed 16 defect structures with PBEsol, and then, with r²SCAN, the best at each charge that the defect held. A relaxation stops, often at its first step in the second functional, once it is predicted to gain under 4 meV more in the first or 8 meV in the second, and that gain is counted. One that runs out of steps may have up to 50 meV left. The size correction (after Kumagai and Oba) uses a static permittivity of 5.0 to 6.6 by axis.", "An electron that might trap itself beside it wasn't sought. Only the nearest neighbours are listed, so longer bonds may be left out.", "The remaining notes are on the crystal's structure and ground state.", "The gap in r²SCAN is typically 20 to 30% too narrow, by our tests."], "caution": "Some of these results are doubtful; see the notes after them.", "values": {"stable_charges": null, "transition_levels": null, "formation_energy_with_fermi_level_at_valence_band_top_eV": null, "formation_energy_with_fermi_level_in_mid_gap_eV": null}, "structure": {"cell": {"a": 8.425, "b": 8.345, "c": 5.622}, "sites": [["Li", "4a", 0.1989, 0.0825, 0], ["H", "4a", 0.01, 0.1793, 0.4846], ["H", "4a", 0.0926, 0.6471, 0.923], ["H", "4a", 0.1003, 0.3388, 0.3594], ["S", "4a", 0.1891, 0.9361, 0.5024], ["O", "4a", 0.0133, 0.2995, 0.4678], ["O", "4a", 0.0221, 0.9887, 0.5301], ["O", "4a", 0.1984, 0.7753, 0.4032], ["O", "4a", 0.2319, 0.554, 0.8396], ["O", "4a", 0.2322, 0.4427, 0.2392]], "relaxed_in": "r²SCAN", "starting_structure": "a calculated one from the Materials Cloud three-dimensional crystals database, as copied in the data set Massive Atomic Diversity"}, "ground_state": {"method": "r²SCAN", "program": "our DFT code", "energy_above_hull_meV_per_atom": 10, "magnetic_order": "none"}, "notes_on_the_results": {"notes": ["The band edges are HSE06's, by our DFT code, 7.7 eV apart. Aligned by the mean electrostatic potential, HSE06's valence-band top lies 0.85 eV below r²SCAN's, and its conduction-band bottom 0.37 eV above r²SCAN's, whose gap is 6.46 eV with the supercell's settings. Unless it is said below, a deep level stays put while those edges move, so its depth changes by that edge's shift.", "The defect's levels aren't settled, since at a charge of −2 the whole cell rearranged. Started from the same rearrangement, the perfect supercell gains nothing that matters in PBEsol, so the rearrangement is the defect's own, and reaches too far for this cell.", "The study goes on without counting those runs of the defect, so none of the numbers below is settled. That leaves no calculated state at a charge of −2, though one there may be stable. It may lie far lower, so any formation energy below may be far too high, and any charge beyond those that were calculated is a guess. As the Fermi level rises through the gap, the defect's charge goes from +1 to 0, then −1. (+1/0) lies 2.83 eV above the valence-band top and 4.86 eV below the conduction-band bottom. (0/−1) lies 5.46 eV above the valence-band top and 2.23 eV below the conduction-band bottom.", "At a charge of 0, it has 4 O at 1.93 to 2.34 Å, where Li had 4 O at 1.91 to 2.01 Å, and lies 0.4 Å off the site. At a charge of −1, with one unpaired electron and 66% of the atoms' spin on one Cu, it has 1 H at 1.52 Å and 3 O at 1.98 to 2.14 Å, where Li had 4 O at 1.91 to 2.01 Å (of which 1 O is now 2.54 Å away), and lies 0.8 Å off the site, and one H atom has moved 1.9 Å off its site. At a charge of +1, with one unpaired electron and 72% of the atoms' spin on one Cu, it has 4 O at 1.91 to 1.99 Å, where Li had 4 O at 1.91 to 2.01 Å.", "Formation energy, not settled: 0.72 eV with the Fermi level in mid-gap (−2.11 eV at the valence-band top and −1.51 eV at the conduction-band bottom), under the conditions of growth that favour the defect most, with chemical potentials, counted from the elements at 0 K, of −0.37 eV for Cu and −3.59 eV for Li, in equilibrium with solid (H₅O₂)₂(SO₄) from the Materials Project, solid (H₃O)HSO₄ from the Materials Project, solid Li₂SO₄ from the Materials Project, solid CuS from the Materials Project and solid CuSO₄·H₂O from the Materials Project. Where the energy is below zero, the defect would form until it had moved the Fermi level. These energies put the crystal 10 meV per atom above its competing phases of other formulas, which is within the functional's error, so it is taken as level with them, which narrows the chemical potentials' range or fixes them.", "At a charge of +1 the defect can capture an electron from the conduction-band bottom, which frees 4.86 eV. Its luminescence isn't settled, since its levels aren't, so these numbers are only for information. The atoms then move, by 4.0 amu^½ Å in mass-weighted distance, and give 1.28 eV to phonons, so the emission peaks at 3.57 eV. Of that relaxation, 0.58 eV is the correction for the cell's size, mostly for the ions' polarisation beyond it. The motion and its forces are only those within the cell. By the forces that set off that motion, the phonons' mean energy is 111 meV, and so the Huang–Rhys factor is 12. That makes the band 0.89 eV wide at half its height in the cold, and 0.90 eV at 300 K. The two states' parabolas cross 2.5 eV up, which is the classical barrier to capture without light. Any error in HSE06's gap passes into these energies.", "At a charge of −2 at least one starting structure didn't settle, or rearranged the whole cell, and is left out. Where Cu has a partly filled d or f shell, its levels are less sure, since r²SCAN misplaces such a shell.", "These further numbers aren't settled. A state at a charge of −2 isn't counted, since the whole cell rearranged. If it is counted, then by r²SCAN's own states, at +2, +1, 0, −1 and −2, (0/−2) lies 3.03 eV below the conduction-band bottom."]}, "run_times": {"this_property": ["Our DFT code, r²SCAN single point, 2 runs (40 atoms): 11 s (24 k-points) and 45 s (120 k-points) on 4 vCPUs (Intel Xeon 6975P-C).", "Our DFT code, HSE06 single point (40 atoms, 16 k-points): 60 s on 16 vCPUs (AMD EPYC).", "Our DFT code, r²SCAN single point with band energies (40 atoms, 54 k-points, bands at 4 k-points): 14 s on 16 vCPUs (AMD EPYC).", "Our DFT code, r²SCAN DFPT Γ-point phonons, permittivity and Born charges with their ground state (40 atoms, 24 k-points, further k-points of its own for the field's response): 3.0 min on 4 vCPUs (AMD EPYC 9R45).", "pydefect, finite-size charge corrections, 25 runs: 2 to 4 s each on 4 vCPUs, summing to 59 s.", "Its runs, timed or not, include those on the perfect crystal, and any on an element, but not those behind its hull of competing phases."]}}